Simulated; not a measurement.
{"formula": "Na2InVF8", "space_group": "Cmmm", "property": "magnetic ground state among collinear orders", "method": {"name": "r²SCAN+U (U = 1 eV on V)", "program": "dft", "known_error": "On oxides and halides with a U in our tests, it told rightly whether a magnet has a net moment or is an antiferromagnet in 158 of 184, missed measured ordered moments by 0.3 μB on average, and gave an order to 10 of 11 that really have none. Its competing phases and elements may have used any of our builds. Put on one zero, their energies agreed within 0.13 meV per atom in nine of ten, but about one magnetic run in fifty ended in another state."}, "notes": ["The moments are spins alone, and a site's is that within a sphere whose radius is about 0.4 of its atom's shortest bond.", "In our tests on five chlorides and bromides, the gap in r²SCAN with a U was up to 1.5 eV too narrow. We have tested no fluoride, whose gap may be several eV too narrow."], "caution": "Some of these results are doubtful; see the notes after them.", "structure": {"cell": {"a": 6.945, "b": 7.16, "c": 6.524}, "sites": [["Na", "4k", 0, 0, 0.2575], ["In", "2b", 0.5, 0, 0], ["V", "2c", 0.5, 0, 0.5], ["F", "4g", 0.2104, 0, 0], ["F", "4h", 0.2292, 0, 0.5], ["F", "8n", 0, 0.3214, 0.2642]], "relaxed_in": "r²SCAN+U (U = 1 eV on V)", "starting_structure": "a calculated one from the Alexandria database"}, "values": {"magnetic_order": "ferromagnetic", "kind_of_order_is_decided_in_this_method": false, "net_moment_μB_per_formula_unit": 2.0, "magnetisation_T": 0.14, "site_moments_μB": {"V": 1.5}, "list_of_orders": [{"order": "spins opposed in all of the V–V pairs at 4.99 Å and all at 6.52 Å", "energy_meV_per_magnetic_atom": -0.2}, {"order": "spins opposed in half of the V–V pairs at 4.99 Å and all at 6.52 Å", "energy_meV_per_magnetic_atom": -0.2}, {"order": "spins opposed in none of the V–V pairs at 4.99 Å and all at 6.52 Å", "energy_meV_per_magnetic_atom": -0.2}, {"order": "spins opposed in all of the V–V pairs at 4.99 Å and none at 6.52 Å", "energy_meV_per_magnetic_atom": 0.0}, {"order": "parallel spins", "energy_meV_per_magnetic_atom": 0}]}, "ground_state": {"method": "r²SCAN+U", "program": "dft", "energy_above_hull_meV_per_atom": 20}, "notes_on_the_results": {"notes": ["By their coarse meshes of k-points, the list's energies can be several meV off.", "The lowest orders that were compared lie within 1 meV per magnetic atom of each other, so in this method the crystal would order only below about 10 K, if at all, unless other pairs of spins couple more strongly.", "The magnetic order is undecided, since the lowest states are too close to rank with confidence. One of them has opposed spins and no net moment, and the values are for another.", "No state is clearly lower than this one, of those found from seven collinear starts. The list's distances and energies, per V, are from rougher runs with fewer k-points, on the structure relaxed from parallel spins. With the full k-points, and relaxed only where that promised a gain, the best other state lies 0.2 meV per V lower. That is so slight that parallel spins are shown by convention. The list leaves out further states, from 0.0 up.", "The electrons with a U may settle in several states, and this is the lowest that a search found in this cell."]}}